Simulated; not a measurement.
{"material": "amorphous SiO₂/largely crystalline HfO₂ with an oxide layer of 75% Cs and 25% Mg", "family": "dipole layers between amorphous silica and largely crystalline hafnia", "design": {"dopant": "Cs", "codopant": "Mg", "share": 25}, "added_cations_1e14_per_cm2": {"Cs": 5.44, "Mg": 1.81}, "method": "Learned potentials made this structure. NEP89 quenched the two films, and PET-MAD relaxed them, and then, with every mass set to 25 u, melted the middle of the stack at 5000 K, held it at 3200 K for 4.5 ps, cooled it to 1400 K in 9 ps and then to 100 K, and relaxed it. r²SCAN at 500 eV (PAW, Γ point, dipole correction) then relaxed it for up to 12 steps, towards 0.12 eV/Å. Atoms tagged 0 stayed where the potentials put them, and those tagged 2 moved as one body. The undoped stacks' and crystalline oxides' values were calculated beforehand in the DFT code, with the same PAW files. A threshold shift is the vacuum step of a blank, which is the same stack with a layer of HfO₂, less this stack's.", "check_against_measurements": "This method missed its check: for six elements, differences between mean shifts were 0.32 V off, where 0.25 was allowed and predicting no change gives 0.44. That supports a large change's direction, and not its size. The other quantities are unchecked. No measured shift was compared for Cs.", "limits": "There is no silicon channel, gate metal or fixed charge, and the layer was put at the interface by hand. The potentials have no explicit long-range electrostatics. PET-MAD's energies favour large dipoles more than r²SCAN's do, so it probably exaggerates differences between layers. The slab's free faces can set its gap. The melt's height is fixed by an assumed volume for each oxide, which the added thickness mostly repeats.", "note": "This is one small glass. Its step scatters from glass to glass by 0.6 to 1.2 V, depending on the layer, so only the mean of many is a prediction. A state's shares are as the DFT code divides it among the atoms, and another division would give other shares.", "zero_of_the_shifts": "The blank only adds HfO₂ to HfO₂, which should shift nothing, yet its vacuum step lies 0.26 ± 0.05 V from that of the stack with no layer, for an unknown cause. So the zero of these shifts is unsure by about that much, and those from the blank were mostly more negative than the measured ones.", "threshold_shift_of_all_cells_V": {"mean": -1.752, "standard_error": 0.116, "cells": 122, "mean_from_the_stack_with_no_layer": -1.481}, "r2SCAN": {"vacuum_step_hafnia_less_silica_eV": -0.365, "slab_gap_eV": 4.011, "highest_filled_state_shares": {"O": 0.91, "Si": 0.0, "Hf": 0.05, "Cs": 0.04, "Mg": 0.0}, "lowest_empty_state_shares": {"O": 0.65, "Si": 0.16, "Hf": 0.05, "Cs": 0.12, "Mg": 0.03}, "threshold_shift_V": -1.459, "largest_force_left_eV_per_angstrom": 0.266, "dopants": {"Cs": {"effective_coordination_number": 5.47, "oxygen_bond_angstrom": 3.059, "share_of_its_oxygens_on_Si": 0.42, "share_of_its_oxygens_on_Hf": 0.58}, "Mg": {"effective_coordination_number": 3.76, "oxygen_bond_angstrom": 1.973, "share_of_its_oxygens_on_Si": 0.88, "share_of_its_oxygens_on_Hf": 0.25}}, "Si_O_Si_bridges": 45, "oxygens_on_one_Si": 6, "O_O_bonds": 0}, "structure_from_the_learned_potentials": {"cell_angstrom": [10.5, 10.5, 30.0], "elements": "O Si O O O O O O Si Si O O O Si O O O Si O O Si O O O Si Si O Si Si Si Si O O O O O O Si Si O Si O Si O O O O O Si Si O O O Si O O O Si O O Si O Si O O Si Si O O O O O Hf O O O Hf O O O O O O O O O Hf O Hf O O O O O O O Hf O O O O O Hf O Hf O O O Hf O Hf Hf Hf O O O Hf O Hf Hf O O O Hf Hf O Hf O Hf O O Hf O O O Hf O Hf Hf Hf O Hf O O Cs O Cs O Cs Mg Mg O O Cs Cs Cs O", "tags": "1100001100011111010100011011000110001000100101011100010010010101011010002121112222112222121221221112211112122222121211112112212221221111121221111111111111111", "positions_angstrom": [[9.063, 2.197, 12.582], [0.8, 1.116, 9.407], [7.84, 9.416, 5.806], [8.157, 5.403, 7.595], [1.144, 0.239, 6.053], [3.814, 4.537, 5.793], [6.724, 8.872, 10.391], [6.707, 0.953, 9.88], [5.002, 1.686, 6.328], [2.759, 5.348, 6.756], [5.724, 2.92, 5.582], [1.201, 2.643, 13.035], [4.477, 10.182, 10.216], [3.214, 0.158, 11.11], [5.281, 5.6, 10.156], [8.32, 8.801, 12.571], [7.448, 3.324, 9.104], [8.015, 3.481, 12.803], [1.737, 1.59, 8.175], [1.893, 0.183, 10.187], [8.158, 5.497, 5.968], [0.932, 2.723, 5.855], [3.029, 6.828, 6.174], [9.396, 4.87, 9.985], [9.264, 5.728, 11.383], [9.995, 9.21, 8.858], [9.506, 8.714, 10.328], [0.076, 1.835, 12.157], [6.322, 9.556, 6.372], [4.019, 7.942, 6.79], [8.679, 4.283, 8.646], [4.75, 4.536, 12.506], [9.019, 4.779, 12.719], [1.177, 5.092, 6.655], [6.14, 9.698, 7.99], [0.122, 8.522, 5.81], [0.983, 8.695, 13.96], [4.744, 5.787, 8.652], [5.435, 4.437, 6.037], [9.903, 0.354, 8.908], [5.526, 4.27, 11.168], [5.652, 0.36, 5.712], [0.051, 3.935, 6.433], [7.046, 3.812, 11.536], [9.838, 3.474, 7.827], [5.062, 3.054, 10.16], [8.956, 8.503, 7.846], [0.396, 0.23, 12.515], [1.664, 9.975, 13.343], [6.18, 2.347, 9.225], [4.578, 7.365, 8.227], [5.369, 8.294, 5.958], [9.338, 4.465, 5.479], [8.036, 8.273, 11.101], [8.583, 6.984, 5.568], [2.973, 9.179, 6.7], [0.309, 2.139, 10.572], [1.333, 9.26, 6.657], [5.412, 1.902, 7.874], [3.494, 2.992, 14.452], [9.041, 8.372, 6.224], [2.827, 9.528, 12.249], [1.845, 1.586, 6.555], [7.946, 6.663, 11.046], [5.596, 4.886, 7.599], [2.69, 2.058, 13.471], [5.988, 10.039, 9.57], [3.397, 1.702, 6.146], [10.492, 6.646, 11.823], [3.217, 5.222, 8.339], [0.969, 8.95, 8.213], [6.674, 5.241, 5.338], [6.505, 7.768, 24.235], [1.176, 2.741, 20.23], [10.462, 6.029, 24.609], [1.309, 5.702, 20.359], [8.239, 9.36, 19.178], [2.444, 5.846, 17.32], [2.404, 9.526, 24.656], [5.208, 9.517, 24.605], [2.722, 4.27, 22.832], [0.003, 4.281, 22.645], [4.578, 7.562, 18.68], [2.386, 2.5, 17.3], [2.404, 6.02, 24.65], [7.978, 0.771, 22.844], [6.504, 0.768, 24.232], [7.65, 9.522, 24.662], [10.371, 4.207, 20.483], [0.009, 0.772, 22.648], [3.837, 4.161, 18.917], [10.454, 2.533, 24.599], [2.728, 0.77, 22.841], [2.316, 0.628, 14.283], [5.259, 7.762, 22.647], [7.981, 7.775, 22.851], [2.749, 1.956, 19.187], [5.209, 8.174, 15.666], [6.634, 4.977, 19.5], [5.251, 4.267, 22.639], [2.398, 2.524, 24.651], [3.886, 2.423, 20.998], [5.37, 0.816, 20.537], [9.661, 9.46, 20.939], [3.401, 4.168, 16.901], [0.011, 7.786, 22.656], [5.098, 4.433, 16.115], [7.975, 4.276, 22.839], [3.842, 6.019, 23.122], [7.645, 2.522, 24.65], [9.093, 6.025, 23.135], [1.254, 4.274, 24.229], [2.888, 6.334, 19.232], [5.257, 0.764, 22.644], [1.51, 0.422, 19.32], [5.207, 6.013, 24.601], [5.361, 7.998, 20.543], [4.438, 0.935, 18.808], [0.232, 7.598, 20.504], [8.221, 5.984, 18.932], [5.203, 2.52, 24.598], [9.569, 7.741, 18.869], [6.696, 9.822, 20.418], [1.26, 7.775, 24.239], [1.255, 0.774, 24.233], [4.245, 6.125, 20.914], [3.844, 9.521, 23.127], [7.65, 6.018, 24.66], [9.088, 2.526, 23.125], [7.085, 7.58, 19.612], [10.46, 9.533, 24.62], [3.838, 2.521, 23.121], [4.165, 9.525, 21.035], [1.905, 8.01, 19.561], [7.584, 6.363, 17.091], [6.12, 7.73, 17.218], [9.282, 2.542, 21.058], [6.5, 4.269, 24.227], [10.426, 0.928, 20.422], [9.097, 9.525, 23.139], [2.729, 7.773, 22.844], [5.251, 4.075, 20.493], [9.169, 0.624, 18.912], [9.278, 6.043, 20.97], [10.072, 6.264, 15.494], [7.247, 9.353, 17.457], [2.755, 9.342, 16.979], [9.53, 4.472, 18.706], [6.251, 10.239, 14.042], [5.285, 3.904, 14.273], [10.212, 8.458, 12.46], [3.402, 1.498, 12.057], [7.15, 3.225, 14.107], [2.842, 6.538, 11.937], [10.42, 1.43, 16.366], [7.078, 2.658, 17.489], [6.411, 2.478, 20.398]]}, "structure_after_r2SCAN": {"cell_angstrom": [10.5, 10.5, 30.0], "elements": "O Si O O O O O O Si Si O O O Si O O O Si O O Si O O O Si Si O Si Si Si Si O O O O O O Si Si O Si O Si O O O O O Si Si O O O Si O O O Si O O Si O Si O O Si Si O O O O O Hf O O O Hf O O O O O O O O O Hf O Hf O O O O O O O Hf O O O O O Hf O Hf O O O Hf O Hf Hf Hf O O O Hf O Hf Hf O O O Hf Hf O Hf O Hf O O Hf O O O Hf O Hf Hf Hf O Hf O O Cs O Cs O Cs Mg Mg O O Cs Cs Cs O", "tags": "1100001100011111010100011011000110001000100101011100010010010101011010002121112222112222121221221112211112122222121211112112212221221111121221111111111111111", "positions_angstrom": [[9.071, 2.215, 12.551], [0.795, 1.121, 9.396], [7.84, 9.416, 5.806], [8.157, 5.403, 7.595], [1.144, 0.239, 6.053], [3.814, 4.537, 5.793], [6.726, 8.875, 10.399], [6.706, 0.948, 9.878], [5.002, 1.686, 6.328], [2.759, 5.348, 6.756], [5.724, 2.92, 5.582], [1.224, 2.646, 12.991], [4.461, 10.161, 10.151], [3.204, 0.111, 11.053], [5.304, 5.598, 10.143], [8.329, 8.763, 12.576], [7.448, 3.324, 9.104], [8.017, 3.495, 12.764], [1.737, 1.59, 8.175], [1.871, 0.163, 10.157], [8.158, 5.497, 5.968], [0.932, 2.723, 5.855], [3.029, 6.828, 6.174], [9.411, 4.867, 9.962], [9.29, 5.73, 11.35], [9.995, 9.21, 8.858], [9.507, 8.719, 10.327], [0.077, 1.86, 12.113], [6.322, 9.556, 6.372], [4.019, 7.942, 6.79], [8.679, 4.283, 8.646], [4.719, 4.478, 12.472], [9.038, 4.776, 12.673], [1.177, 5.092, 6.655], [6.14, 9.698, 7.99], [0.122, 8.522, 5.81], [0.932, 8.731, 13.914], [4.744, 5.787, 8.652], [5.435, 4.437, 6.037], [9.903, 0.354, 8.908], [5.515, 4.27, 11.139], [5.652, 0.36, 5.712], [0.051, 3.935, 6.433], [7.041, 3.822, 11.511], [9.838, 3.474, 7.827], [5.057, 3.049, 10.14], [8.956, 8.503, 7.846], [0.395, 0.257, 12.451], [1.645, 9.969, 13.255], [6.182, 2.342, 9.224], [4.578, 7.365, 8.227], [5.369, 8.294, 5.958], [9.338, 4.465, 5.479], [8.036, 8.269, 11.097], [8.583, 6.984, 5.568], [2.973, 9.179, 6.7], [0.318, 2.171, 10.536], [1.333, 9.26, 6.657], [5.412, 1.902, 7.874], [3.511, 2.938, 14.372], [9.041, 8.372, 6.224], [2.799, 9.476, 12.178], [1.845, 1.586, 6.555], [7.964, 6.658, 11.022], [5.596, 4.886, 7.599], [2.694, 2.001, 13.382], [5.992, 10.032, 9.567], [3.397, 1.702, 6.146], [10.529, 6.632, 11.769], [3.217, 5.222, 8.339], [0.969, 8.95, 8.213], [6.674, 5.241, 5.338], [6.07, 7.019, 23.646], [0.756, 1.992, 19.719], [10.026, 5.281, 24.019], [0.864, 4.976, 19.81], [7.724, 8.533, 18.477], [1.977, 5.201, 16.797], [1.968, 8.777, 24.066], [4.772, 8.768, 24.015], [2.286, 3.521, 22.242], [-0.433, 3.532, 22.056], [4.155, 6.784, 18.126], [1.979, 2.012, 16.72], [1.968, 5.271, 24.06], [7.542, 0.022, 22.255], [6.068, 0.02, 23.642], [7.214, 8.773, 24.072], [9.962, 3.443, 19.931], [-0.427, 0.024, 22.059], [3.391, 3.494, 18.412], [10.018, 1.784, 24.01], [2.292, 0.022, 22.251], [2.35, 0.587, 14.188], [4.823, 7.014, 22.057], [7.545, 7.026, 22.261], [2.292, 1.336, 18.569], [4.842, 7.05, 14.906], [6.178, 4.212, 18.879], [4.816, 3.518, 22.049], [1.962, 1.776, 24.061], [3.432, 1.693, 20.402], [4.87, 0.074, 19.934], [9.197, 8.716, 20.326], [3.08, 3.663, 16.393], [-0.425, 7.038, 22.066], [4.84, 4.503, 16.055], [7.539, 3.528, 22.249], [3.406, 5.271, 22.532], [7.209, 1.773, 24.061], [8.657, 5.276, 22.545], [0.818, 3.525, 23.639], [2.436, 5.626, 18.747], [4.821, 0.015, 22.054], [1.009, -0.197, 18.58], [4.771, 5.264, 24.011], [4.955, 7.271, 19.959], [3.954, 0.26, 18.188], [-0.24, 6.874, 19.93], [7.822, 5.195, 18.411], [4.767, 1.772, 24.008], [9.148, 6.974, 18.254], [6.192, 9.096, 19.686], [0.824, 7.026, 23.649], [0.819, 0.025, 23.644], [3.809, 5.391, 20.356], [3.408, 8.772, 22.538], [7.214, 5.27, 24.07], [8.652, 1.777, 22.536], [6.728, 6.763, 19.207], [10.024, 8.784, 24.03], [3.403, 1.772, 22.531], [3.72, 8.787, 20.44], [1.45, 7.306, 19.027], [7.334, 5.547, 16.538], [5.572, 6.532, 16.547], [8.834, 1.774, 20.443], [6.064, 3.521, 23.637], [9.936, 0.157, 19.776], [8.661, 8.777, 22.55], [2.293, 7.024, 22.254], [4.821, 3.339, 19.938], [8.674, -0.188, 18.252], [8.854, 5.284, 20.39], [9.895, 6.08, 15.369], [6.654, 8.309, 16.837], [2.481, 8.711, 16.628], [9.127, 3.683, 18.145], [5.962, 9.519, 14.162], [5.352, 4.037, 14.239], [10.217, 8.415, 12.412], [3.401, 1.466, 11.979], [7.168, 3.285, 14.086], [2.826, 6.432, 12.804], [10.028, 0.995, 15.851], [6.722, 1.94, 17.06], [5.948, 1.721, 19.82]]}, "run_times": ["melt and quench of 2 cells with the learned potential PET-MAD, 64 runs (157 atoms): 2,923 to 5,324 s each on 4 vCPUs (AMD EPYC, Intel Xeon).", "r²SCAN relaxation, 126 runs (157 atoms): 111 to 1,093 s each on 16 vCPUs (AMD EPYC, Intel Xeon).", "HSE06 single point, 4 runs (157 atoms): 379 to 848 s each on 16 vCPUs (AMD EPYC, Intel Xeon)."]}